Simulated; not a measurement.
{"material": "amorphous SiO₂/largely crystalline HfO₂ with an oxide layer of 50% Al and 50% Dy, at 3.6×10¹⁴ cations/cm²", "family": "thinner and thicker dipole layers between amorphous silica and largely crystalline hafnia", "design": {"dopant": "Al", "codopant": "Dy", "share": 50, "cations": 4}, "added_cations_1e14_per_cm2": {"Al": 1.81, "Dy": 1.81}, "method": "Learned potentials made this structure. NEP89 quenched the two films, and PET-MAD relaxed them, and then, with every mass set to 25 u, melted the middle of the stack at 5000 K, held it at 3200 K for 4.5 ps, cooled it to 1400 K in 9 ps and then to 100 K, and relaxed it. r²SCAN in our DFT code at 500 eV (PAW, Γ point, dipole correction) then relaxed it for up to 12 steps, towards 0.12 eV/Å. Atoms tagged 0 stayed where the potentials put them, and those tagged 2 moved as one body. The undoped stacks' and crystalline oxides' values were calculated beforehand in our DFT code, with the same PAW files. A threshold shift is the vacuum step of a blank, which is the same stack with a layer of HfO₂, less this stack's. The learned potential is poor for open 4f shells, so it melted Y in place of Dy, and only the DFT relaxation tells the two apart. There Dy is trivalent, with its 4f electrons held in the core, so their levels are left out of the gap. The blank's layer has as many cations as this one. What HSE06 adds to the blank is taken from a blank with eight. No cell was tested for whether bonds still join the silica to the hafnia.", "check_against_measurements": "At this dose the method failed its check. With La, Al and Y, mean shifts from the blank were 0.165 V off, where predicting no shift gives 0.166, though the three came out in the measured order. From the stack with no layer, which wasn't the check's zero, they were 0.05 V off. The measured values were interpolated or scaled from other doses, and the other elements and quantities are unchecked at this one. Measured with Al alone, in other stacks: +40 mV for each 10¹⁴/cm² (Suarez-Segovia et al., IEEE Electron Device Letters), and +0.12 V for 0.56 nm of its oxide (Zheng et al., IEEE Transactions on Electron Devices, 2022). Measured with Dy alone, in other stacks: about −0.25 V from a 1 nm cap, of which an unknown share reached the interface (Van Elshocht et al., Journal of Vacuum Science and Technology B 27, 209, 2009).", "limits": "There is no silicon channel, gate metal or fixed charge, and the layer was put at the interface by hand. The potentials have no explicit long-range electrostatics. PET-MAD's energies favour large dipoles more than r²SCAN's do, so it probably exaggerates differences between layers. The slab's free faces can set its gap. The melt's height is fixed by an assumed volume for each oxide, which the added thickness mostly repeats.", "note": "This is one small glass. Its step scatters from glass to glass by 0.6 to 1.2 V, depending on the layer, so only the mean of many is a prediction. A state's shares are as our DFT code divides it among the atoms, and another division would give other shares.", "caution": "Some of these results are doubtful; see the notes after them.", "zero_of_the_shifts": "The blank only adds HfO₂ to HfO₂, which should shift nothing, yet its vacuum step lies 0.21 ± 0.05 V from that of the stack with no layer, for an unknown cause. So the zero of these shifts is unsure by about that much, and those from the blank were mostly more negative than the measured ones. This layer's mean shift is negative from the blank and positive from the stack with no layer, so the calculation doesn't show which way it moves a threshold.", "threshold_shift_of_all_cells_V": {"mean": -0.112, "standard_error": 0.088, "cells": 124, "mean_from_the_stack_with_no_layer": 0.103}, "r2SCAN": {"vacuum_step_hafnia_less_silica_eV": -1.433, "slab_gap_eV": 4.145, "highest_filled_state_shares": {"O": 0.95, "Si": 0.04, "Hf": 0.0, "Dy": 0.01, "Al": 0.0}, "lowest_empty_state_shares": {"O": 0.4, "Si": 0.0, "Hf": 0.6, "Dy": 0.0, "Al": 0.0}, "threshold_shift_V": 0.351, "largest_force_left_eV_per_angstrom": 0.117, "dopants": {"Al": {"effective_coordination_number": 3.94, "oxygen_bond_angstrom": 1.772, "share_of_its_oxygens_on_Si": 0.25, "share_of_its_oxygens_on_Hf": 0.75}, "Dy": {"effective_coordination_number": 4.35, "oxygen_bond_angstrom": 2.16, "share_of_its_oxygens_on_Si": 0.78, "share_of_its_oxygens_on_Hf": 0.22}}, "Si_O_Si_bridges": 41, "oxygens_on_one_Si": 13, "O_O_bonds": 0}, "structure_from_the_learned_potentials": {"cell_angstrom": [10.5, 10.5, 28.0], "elements": "O O Si Si Si Si O Si O O O Si O O O O O O O O Si Si Si Si O O O O O O O Si O O O O O O Si O Si O O O Si Si Si Si O O Si Si Si O O O Si O O O O O O Si Si Si O O O O O O Hf O O O Hf O Hf O O Hf Hf O Hf O O O O Hf O Hf Hf O O O O O O O O O O O O O O O O Hf O O Hf Hf O Hf O O O O Hf Hf Hf O Hf Hf Hf Hf O O O O O O Hf O O O O Hf Hf O O Hf O O O O Dy Al Al O Dy O", "tags": "0100001111100111010100100100001000100110110110111110111110110001001100001121112222212221222111221122212121111112122221121212122112112221121121211111111111", "positions_angstrom": [[1.488, 1.186, 7.088], [3.951, 1.37, 10.364], [5.208, 3.607, 6.432], [2.001, 6.512, 8.652], [0.108, 1.765, 7.782], [2.524, 10.424, 6.862], [8.805, 2.832, 11.231], [8.569, 7.404, 15.814], [6.437, 1.408, 11.441], [7.856, 2.376, 16.962], [6.682, 3.608, 12.701], [10.142, 4.735, 8.082], [2.964, 9.984, 8.38], [10.424, 8.972, 9.876], [2.118, 0.802, 14.626], [9.797, 8.137, 16.778], [0.076, 7.246, 5.288], [9.662, 0.116, 15.144], [6.92, 10.474, 6.3], [4.254, 7.662, 11.594], [5.449, 0.636, 6.634], [6.545, 5.991, 6.573], [4.979, 6.224, 11.678], [3.738, 6.014, 6.296], [5.057, 3.62, 8.048], [6.636, 3.703, 10.008], [7.717, 6.801, 5.817], [5.443, 2.107, 5.955], [2.614, 6.814, 5.464], [1.752, 9.341, 5.93], [1.909, 7.16, 10.121], [5.653, 4.68, 9.111], [9.348, 0.839, 7.273], [1.266, 7.563, 7.656], [5.029, 9.764, 10.355], [9.539, 5.99, 7.261], [3.376, 6.123, 7.882], [2.353, 9.463, 11.159], [9.785, 4.365, 11.027], [9.103, 8.836, 6.403], [3.573, 8.994, 12.171], [0.181, 1.762, 9.447], [10.342, 3.314, 7.302], [0.553, 8.002, 12.306], [7.065, 2.925, 11.344], [9.23, 7.217, 6.217], [5.062, 0.604, 11.349], [0.024, 9.436, 16.008], [4.764, 5.471, 10.213], [9.328, 4.52, 9.462], [9.892, 1.519, 10.877], [4.172, 0.146, 9.259], [1.126, 8.427, 10.818], [9.228, 5.446, 11.986], [0.755, 3.895, 11.442], [1.577, 6.211, 13.944], [1.469, 7.771, 13.708], [7.96, 9.428, 8.497], [0.17, 1.334, 12.29], [8.061, 8.396, 10.932], [6.523, 4.466, 6.006], [3.907, 4.44, 5.869], [3.986, 0.092, 6.114], [8.78, 9.361, 9.942], [1.427, 7.761, 6.04], [8.323, 10.082, 7.071], [6.427, 6.37, 12.258], [4.215, 5.214, 12.741], [5.176, 6.732, 6.106], [1.083, 5.178, 8.692], [6.45, 5.825, 8.224], [5.37, 0.556, 8.253], [7.288, 1.34, 18.584], [1.315, 3.396, 14.935], [7.404, 4.237, 20.89], [5.803, 4.295, 15.26], [4.016, 1.32, 14.98], [0.025, 2.816, 17.26], [7.405, 8.018, 22.269], [0.41, 6.772, 20.687], [3.905, 4.243, 20.899], [5.655, 5.354, 21.173], [3.903, 8.021, 22.274], [9.146, 5.995, 19.043], [5.655, 0.11, 21.181], [0.405, 4.242, 20.899], [9.154, 1.472, 22.661], [7.431, 4.775, 17.425], [2.154, 1.477, 22.669], [3.904, 2.773, 22.293], [5.655, 1.474, 22.659], [0.543, 6.665, 18.453], [7.252, 6.461, 18.522], [2.274, 0.289, 19.126], [2.155, 9.17, 22.706], [2.155, 3.922, 22.712], [8.833, 0.37, 10.562], [3.644, 5.272, 17.079], [9.151, 3.918, 22.711], [0.408, 9.496, 20.889], [3.897, 1.524, 20.706], [7.367, 7.496, 16.887], [2.153, 6.727, 22.652], [2.107, 7.826, 18.074], [7.403, 1.52, 20.704], [4.418, 10.374, 12.673], [7.121, 10.409, 17.055], [5.512, 5.49, 18.982], [5.608, 2.623, 18.476], [5.396, 4.165, 17.127], [6.034, 1.108, 14.68], [3.893, 6.772, 20.688], [9.1, 4.087, 16.326], [0.407, 8.02, 22.274], [5.657, 9.165, 22.701], [2.155, 0.115, 21.186], [7.405, 9.492, 20.882], [2.906, 8.511, 13.552], [8.886, 5.872, 15.376], [3.903, 9.497, 20.889], [0.394, 1.639, 14.265], [0.405, 2.772, 22.293], [3.844, 1.447, 18.434], [9.156, 6.722, 22.641], [0.563, 1.27, 18.515], [9.155, 5.353, 21.173], [2.154, 5.36, 21.178], [3.703, 6.773, 18.528], [5.623, 0.154, 19.082], [5.658, 3.919, 22.712], [4.293, 0.138, 16.86], [0.685, 10.366, 17.117], [5.653, 6.725, 22.639], [0.406, 1.524, 20.706], [7.405, 2.77, 22.289], [2.047, 5.464, 19.092], [9.154, 0.635, 19.051], [9.154, 9.163, 22.699], [5.252, 8.023, 18.172], [7.788, 1.074, 15.445], [9.156, 0.109, 21.182], [2.199, 2.692, 18.465], [7.403, 6.766, 20.685], [1.91, 3.926, 16.9], [0.403, 5.301, 16.983], [9.07, 2.669, 14.789], [3.935, 2.857, 13.688], [3.81, 2.673, 16.538], [8.299, 7.204, 12.631], [5.288, 4.035, 13.631], [5.573, 9.626, 17.577], [8.319, 8.317, 14.543], [2.163, 4.39, 13.056], [0.83, 8.65, 14.885]]}, "structure_after_r2SCAN": {"cell_angstrom": [10.5, 10.5, 28.0], "elements": "O O Si Si Si Si O Si O O O Si O O O O O O O O Si Si Si Si O O O O O O O Si O O O O O O Si O Si O O O Si Si Si Si O O Si Si Si O O O Si O O O O O O Si Si Si O O O O O O Hf O O O Hf O Hf O O Hf Hf O Hf O O O O Hf O Hf Hf O O O O O O O O O O O O O O O O Hf O O Hf Hf O Hf O O O O Hf Hf Hf O Hf Hf Hf Hf O O O O O O Hf O O O O Hf Hf O O Hf O O O O Dy Al Al O Dy O", "tags": "0100001111100111010100100100001000100110110110111110111110110001001100001121112222212221222111221122212121111112122221121212122112112221121121211111111111", "positions_angstrom": [[1.488, 1.186, 7.088], [3.885, 1.319, 10.388], [5.208, 3.607, 6.432], [2.001, 6.512, 8.652], [0.108, 1.765, 7.782], [2.524, 10.424, 6.862], [8.644, 2.742, 11.152], [7.951, 7.201, 15.666], [6.321, 1.291, 11.477], [7.29, 2.1, 16.792], [6.434, 3.504, 12.671], [10.142, 4.735, 8.082], [2.964, 9.984, 8.38], [10.326, 8.881, 9.842], [1.681, 0.562, 14.502], [9.222, 7.884, 16.603], [0.076, 7.246, 5.288], [9.192, -0.167, 14.888], [6.92, 10.474, 6.3], [4.074, 7.596, 11.645], [5.449, 0.636, 6.634], [6.545, 5.991, 6.573], [4.767, 6.131, 11.661], [3.738, 6.014, 6.296], [5.057, 3.62, 8.048], [6.568, 3.663, 10.017], [7.717, 6.801, 5.817], [5.443, 2.107, 5.955], [2.614, 6.814, 5.464], [1.752, 9.341, 5.93], [1.868, 7.128, 10.125], [5.653, 4.68, 9.111], [9.348, 0.839, 7.273], [1.266, 7.563, 7.656], [4.975, 9.712, 10.346], [9.539, 5.99, 7.261], [3.376, 6.123, 7.882], [2.161, 9.402, 11.212], [9.596, 4.27, 10.968], [9.103, 8.836, 6.403], [3.332, 8.88, 12.234], [0.098, 1.711, 9.436], [10.342, 3.314, 7.302], [0.376, 7.823, 12.238], [6.912, 2.825, 11.341], [9.23, 7.217, 6.217], [4.931, 0.492, 11.393], [-0.516, 9.159, 15.807], [4.696, 5.468, 10.152], [9.236, 4.524, 9.404], [9.769, 1.457, 10.828], [4.172, 0.146, 9.259], [0.995, 8.333, 10.803], [9.009, 5.255, 12.012], [0.568, 3.781, 11.308], [1.391, 6.016, 13.876], [1.22, 7.569, 13.669], [7.96, 9.428, 8.497], [0.007, 1.286, 12.25], [7.955, 8.268, 10.872], [6.523, 4.466, 6.006], [3.907, 4.44, 5.869], [3.986, 0.092, 6.114], [8.7, 9.277, 9.944], [1.427, 7.761, 6.04], [8.323, 10.082, 7.071], [6.2, 6.256, 12.276], [3.944, 5.055, 12.603], [5.176, 6.732, 6.106], [1.083, 5.178, 8.692], [6.45, 5.825, 8.224], [5.37, 0.556, 8.253], [6.642, 1.039, 18.358], [0.879, 3.196, 14.795], [6.712, 3.936, 20.658], [5.306, 4.059, 15.149], [3.563, 1.103, 14.795], [-0.576, 2.553, 17.039], [6.713, 7.716, 22.037], [-0.282, 6.47, 20.456], [3.213, 3.941, 20.668], [4.964, 5.052, 20.942], [3.211, 7.719, 22.043], [8.48, 5.709, 18.832], [4.963, -0.192, 20.95], [-0.287, 3.94, 20.668], [8.463, 1.171, 22.43], [6.804, 4.502, 17.258], [1.462, 1.175, 22.438], [3.213, 2.471, 22.061], [4.963, 1.173, 22.428], [-0.146, 6.401, 18.225], [6.59, 6.174, 18.314], [1.618, -0.0, 18.9], [1.463, 8.868, 22.474], [1.463, 3.62, 22.481], [8.738, 0.272, 10.585], [3.014, 5.016, 16.86], [8.459, 3.616, 22.479], [-0.284, 9.194, 20.658], [3.205, 1.222, 20.475], [6.759, 7.299, 16.744], [1.461, 6.425, 22.421], [1.432, 7.551, 17.896], [6.711, 1.218, 20.472], [4.187, 10.256, 12.672], [6.528, 10.122, 16.84], [4.836, 5.205, 18.765], [4.976, 2.316, 18.292], [4.756, 3.879, 16.969], [5.592, 0.932, 14.513], [3.201, 6.47, 20.457], [8.465, 3.847, 16.125], [-0.285, 7.718, 22.042], [4.965, 8.864, 22.469], [1.463, -0.186, 20.955], [6.713, 9.19, 20.651], [2.633, 8.386, 13.599], [8.24, 5.676, 15.193], [3.211, 9.195, 20.658], [-0.025, 1.44, 14.215], [-0.287, 2.471, 22.062], [3.209, 1.127, 18.207], [8.464, 6.421, 22.41], [-0.083, 1.014, 18.309], [8.463, 5.051, 20.942], [1.462, 5.058, 20.946], [3.031, 6.506, 18.301], [4.964, -0.172, 18.846], [4.966, 3.617, 22.48], [3.739, -0.135, 16.598], [0.072, 10.134, 16.914], [4.961, 6.424, 22.408], [-0.285, 1.223, 20.475], [6.713, 2.469, 22.058], [1.355, 5.148, 18.828], [8.505, 0.344, 18.835], [8.462, 8.861, 22.468], [4.567, 7.732, 17.912], [7.315, 0.791, 15.276], [8.464, -0.192, 20.951], [1.588, 2.396, 18.266], [6.711, 6.464, 20.454], [1.307, 3.714, 16.783], [-0.274, 5.031, 16.76], [8.564, 2.407, 14.631], [3.578, 2.659, 13.499], [3.237, 2.416, 16.365], [8.08, 7.056, 12.564], [4.946, 3.829, 13.491], [4.98, 9.32, 17.326], [7.76, 8.178, 14.433], [1.882, 4.166, 12.975], [0.406, 8.34, 14.809]]}, "notes_on_the_results": {"known_limit": "Where our DFT code holds a lanthanide's 4f shell in the core, it uses pslibrary's PAW files with an added f projector. That projector was set by agreement with VASP, so a repeat in VASP isn't wholly independent. "}, "run_times": ["melt and quench of 2 cells with the learned potential PET-MAD, 64 runs (154 atoms): 1,965 to 4,939 s each on 4 vCPUs (AMD EPYC, Intel Xeon).", "r²SCAN relaxation in our DFT code, 126 runs (154 atoms): 100 to 594 s each on 16 vCPUs (AMD EPYC, Intel Xeon).", "HSE06 single point in our DFT code, 4 runs (154 atoms): 413 to 609 s each on 16 vCPUs (AMD EPYC)."]}